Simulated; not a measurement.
{"formula": "V2FePd", "space_group": "P4/mmm", "property": "altermagnetism and spin splitting", "method": {"name": "r²SCAN", "program": "dft", "known_error": "Its classing of a given order agreed with a second analysis for all 137 antiferromagnets in our tests, so it is as sure as the calculated order and structure."}, "notes": ["In the calculated order, spins are opposed in all of the Fe–Fe pairs at 2.71 Å and in none at 3.83 Å. The real crystal's pattern can be another.", "The remaining notes are on the crystal's structure and ground state.", "r²SCAN puts the magnetic metals Cr, Fe and Co too low in energy beside many of their compounds, so one that has been made can seem unstable, most of all where that element is among its competing phases.", "r²SCAN can give a metal moments that are too large, or that the real one lacks, and can choose the wrong order."], "caution": "The crystal's structure or ground state is in some doubt; see the notes after the results.", "structure": {"cell": {"a": 2.709, "c": 7.026}, "sites": [["V", "2g", 0, 0, 0.2221], ["Fe", "1c", 0.5, 0.5, 0], ["Pd", "1d", 0.5, 0.5, 0.5]], "relaxed_in": "r²SCAN", "starting_structure": "a calculated one from the Alexandria database"}, "values": {"is_altermagnet": false, "largest_spin_moment_within_a_sphere_μB": 1.44}, "ground_state": {"method": "r²SCAN", "program": "dft", "energy_above_hull_meV_per_atom": 135, "magnetic_order": "antiferromagnetic", "kind_of_order_is_decided_in_this_method": false}, "notes_on_the_results": {"notes": ["It isn't an altermagnet, since a translation takes one spin's atoms to the other's, which makes the two spins' bands the same at every k-point. None of the orders that were searched is one.", "The remaining notes are on the crystal's structure and ground state.", "The magnetic order is undecided, since the lowest states are too close to rank with confidence."]}}